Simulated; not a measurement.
{"formula": "BaCa2SbAs", "space_group": "P4mm", "property": "effective masses", "method": {"name": "r²SCAN+rVV10 without spin–orbit coupling or phonons, as the bare bands' conductivity masses, averaged over each edge's carriers at 300 K", "program": "The DFT code and BoltzTraP2 26.3.1", "known_error": "In our tests against HSE06 with spin–orbit coupling, r²SCAN's mean masses were 8% off for the electrons of 12 semiconductors and 13% off for the holes of nine, which were mostly too light."}, "notes": ["A carrier's mass is the harmonic mean over directions.", "The distance to the next band is the least at one k-point, among the states within 0.1 eV of the edge.", "Spin–orbit coupling on its heavy atoms can change the masses markedly.", "The remaining notes are on the crystal's structure and ground state.", "The gap in r²SCAN+rVV10 is typically 20 to 30% too narrow, by our tests."], "structure": {"cell": {"a": 5.236, "c": 7.182}, "sites": [["Ba", "1a", 0, 0, 0], ["Ca", "2c", 0.5, 0, 0.4251], ["Sb", "1b", 0.5, 0.5, 0.1577], ["As", "1a", 0, 0, 0.5668]], "relaxed_in": "r²SCAN+rVV10", "starting_structure": "a calculated one from the Alexandria database"}, "values": {"electron_mass_mₑ": 0.53, "electron_masses_by_direction_mₑ": {"in the ab plane": 0.39, "along c": 1.7}, "electron_density_of_states_mass_mₑ": 0.62, "effective_density_of_conduction_states_at_300_K_per_cm3": 1.2e+19, "conduction_bottom_at": "Γ", "distance_to_the_next_conduction_band_eV": 0.15, "hole_mass_mₑ": 1.6, "hole_masses_by_direction_mₑ": {"in the ab plane": 1.5, "along c": 1.9}, "hole_density_of_states_mass_mₑ": 2.4, "effective_density_of_valence_states_at_300_K_per_cm3": 9.6e+19, "valence_top_at": "R", "distance_to_the_next_valence_band_eV": 0.29}, "ground_state": {"method": "r²SCAN+rVV10", "program": "dft", "energy_above_hull_meV_per_atom": 120, "magnetic_order": "none"}, "run_times": {"this_property": ["r²SCAN+rVV10 single point with band energies, 2 runs (5 atoms, 54 k-points): 8 s (bands at 35 k-points) and 12 s (bands at 39 k-points) on 4 vCPUs (AMD EPYC).", "r²SCAN+rVV10 single point with band energies, 4 runs (5 atoms, 54 k-points): from 10 s (bands at 203 k-points) to 23 s (bands at 320 k-points) on 16 vCPUs (AMD EPYC), summing to 59 s.", "BoltzTraP2, band interpolation and Boltzmann transport (5 atoms, 7 bands, 491 irreducible k-points): 13 s on 4 vCPUs (AMD EPYC).", "Together these used 18 vCPU-minutes."]}}